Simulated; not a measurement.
{"formula": "Cs7Au4F", "space_group": "C2/m", "property": "relaxed structure and formation energy", "method": {"name": "r²SCAN", "program": "our DFT code", "known_error": "On alloys and other crystals with few anions or none in our tests, it missed measured formation enthalpies by 0.05 eV per atom and volumes by 1.5% on average. Its competing phases and elements may have used any of our builds. Put on one zero, their energies agreed within 0.13 meV per atom in nine of ten, but about one magnetic run in fifty ended in another state."}, "notes": ["The values with spin–orbit coupling rest on a further run, with no atom moved and the spins started along c. All the others leave it out. In our tests on six compounds, our DFT code and VASP differed by 0.01 eV per atom on average in the coupling's effect on the formation energy.", "The hull is built from a list of measured and predicted phases of these elements, in the same method. Most of those were relaxed by a learned potential and then loosely by DFT, which in a few left the potential's cell as it was.", "In our tests the cohesive energies of 22 transition metals missed by 0.4 eV per atom on average, and a compound carries its elements' errors in proportion.", "The states at the Fermi level are averaged over about 0.1 eV.", "A label such as Cs1 counts that element's sites, in the structure's order.", "The formation energy is relative to bcc Cs, fcc Au and F₂ molecules.", "Our list of phases has no other structure of this formula, so none was compared."], "caution": "Some of these results are doubtful; see the notes after them.", "values": {"formation_energy_eV_per_atom": -0.681, "energy_above_hull_meV_per_atom": 47, "cohesive_energy_eV_per_atom": 2.29, "band_gap_eV": 0.0, "states_at_fermi_level_per_eV_per_atom": 0.52, "unenhanced_sommerfeld_coefficient_mJ_per_K2_per_mol_of_atoms": 1.22, "density_g_per_cm3": 5.18, "volume_Å3_per_atom": 46.43, "magnetic_order": "ferromagnetic", "kind_of_order_is_decided_in_this_method": false, "net_moment_μB_per_formula_unit": 0.83, "formation_energy_with_spin_orbit_eV_per_atom": -0.648, "band_gap_with_spin_orbit_eV": 0.0, "states_at_fermi_level_with_spin_orbit_per_eV_per_atom": 0.56, "dimensions_of_bonding": 3, "is_polar": false, "nearest_neighbours_Å": {"Cs–F": 2.78, "Cs–Au": 3.61}, "neighbours": {"Cs1": "2 F at 2.97 Å (180° apart), 4 Au (2 at 3.77 and 2 at 3.84 Å) and 6 Cs (4 at 4.06 and 2 at 4.37 Å)", "Cs2": "5 Au (1 at 3.65, 3 at 3.66 and 1 at 3.99 Å) and 6 Cs at 4.27 to 4.41 Å", "Cs3": "4 Au (2 at 3.61, 1 at 3.64 and 1 at 3.66 Å) and 6 Cs (3 at 4.37, 2 at 4.44 and 1 at 4.45 Å)", "Cs4": "1 F at 2.78 Å, 5 Au (2 at 3.74, 2 at 3.81 and 1 at 3.89 Å) and 6 Cs at 4.06 to 4.45 Å", "Au1": "8 Cs at 3.61 to 3.99 Å [cube]", "Au2": "8 Cs at 3.64 to 3.89 Å", "F": "4 Cs (2 at 2.78 and 2 at 2.97 Å) [FCs₄ square]"}, "lowest_mixture_of_other_formulas": [{"formula": "Cs5Au4", "space_group": "Pnma", "share_of_atoms": 0.75, "formation_energy_eV_per_atom": -0.335, "structure_is_by_analogy": true}, {"formula": "CsF", "space_group": "Fm-3m", "share_of_atoms": 0.167, "formation_energy_eV_per_atom": -2.856, "structure_is_from": "the Materials Project"}, {"formula": "Cs", "share_of_atoms": 0.083}], "energy_above_that_mixture_meV_per_atom": 47}, "structure": {"cell": {"a": 18.709, "b": 5.938, "c": 13.088, "beta": 129.97}, "sites": [["Cs", "2a", 0, 0, 0], ["Cs", "4i", 0.1349, 0, 0.5453], ["Cs", "4i", 0.288, 0, 0.1542], ["Cs", "4i", 0.4336, 0, 0.7398], ["Au", "4i", 0.0838, 0, 0.7984], ["Au", "4i", 0.2201, 0, 0.3598], ["F", "2b", 0, 0.5, 0]], "relaxed_in": "r²SCAN", "before_relaxation": {"source": "a calculated one from the Alexandria database", "space_group": "C2/m", "cell": {"a": 19.18, "b": 6.02, "c": 13.568, "beta": 130.26}, "sites": [["Cs", "2a", 0, 0, 0], ["Cs", "4i", 0.1339, 0, 0.5368], ["Cs", "4i", 0.2892, 0, 0.1556], ["Cs", "4i", 0.4344, 0, 0.7465], ["Au", "4i", 0.0859, 0, 0.8045], ["Au", "4i", 0.2202, 0, 0.3548], ["F", "2b", 0, 0.5, 0]]}}, "notes_on_the_results": {"notes": ["DFT reaches this structure both by itself and after a learned potential has taken the relaxation's first steps. No distortion of lower symmetry was looked for, except any that an order of spins or orbitals brings, so the crystal may be unstable against one.", "The magnetic order is undecided, since no order with opposed spins was tried. DFT often gives a metal weak moments that the real one lacks, so this one's may not be real."]}, "run_times": {"relaxation_and_ground_state": ["The learned potential PET-MAD, first guess at the structure, which DFT may not use (12 atoms): 10 s on 4 vCPUs (Intel Xeon).", "Our DFT code, r²SCAN single point, 3 runs (12 atoms): from 19 s (72 k-points, light settings) to 26 s (24 k-points, spin-polarised) on 4 vCPUs (Intel Xeon), summing to 68 s.", "Our DFT code, r²SCAN single point, 2 runs (12 atoms, 72 k-points, spin-polarised, light settings): 14 to 18 s each on 16 vCPUs (Intel Xeon).", "Our DFT code, r²SCAN relaxation, 4 runs (12 atoms): from 15 s (24 k-points, spin-polarised, 4 steps) to 49 s (180 k-points, 4 steps) on 16 vCPUs (Intel Xeon), summing to 2.3 min.", "Our DFT code, r²SCAN single point with band energies (12 atoms, 180 k-points, bands at 138 k-points, spin-polarised): 1.9 min on 16 vCPUs (Intel Xeon).", "Our DFT code, r²SCAN single point with density of states (12 atoms, 45 k-points, 360-point k-mesh for the density of states, spin-polarised): 52 s on 16 vCPUs (Intel Xeon).", "Our DFT code, r²SCAN+SOC single point with density of states (12 atoms, 45 k-points, 360-point k-mesh for the density of states): 2.0 min on 16 vCPUs (Intel Xeon).", "Together these used 2.1 vCPU-hours."]}}